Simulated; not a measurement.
{"formula": "ZrNbO4", "space_group": "C2/m", "property": "refractive index and optical absorption", "method": {"name": "r²SCAN by independent particles, moved to HSE06's gap, without excitons, local fields, phonons or spin–orbit coupling", "program": "dft", "known_error": "In our tests on 54 crystals with direct gaps over 1.2 eV, it missed the refractive index measured below the gap by 3% on average, while Abbe numbers were about a quarter too high, and absorption near the edge was often only half the measured."}, "notes": ["The onsets share the error of HSE06's gap. In our tests on 150 semiconductors to which it gave 1 to 4 eV, HSE06 missed the measured gap by 0.3 eV on average, and was up to about 1 eV too narrow in ionic ones.", "Coordinates of k are in the reciprocal axes of the conventional cell."], "caution": "Some of these results are doubtful; see the notes after them.", "structure": {"cell": {"a": 13.451, "b": 3.884, "c": 6.87, "beta": 110.43}, "sites": [["Zr", "4i", 0.1924, 0, 0.2674], ["Nb", "4i", 0.0924, 0, 0.6643], ["O", "4i", 0.0561, 0, 0.334], ["O", "4i", 0.1416, 0, 0.9729], ["O", "4i", 0.2578, 0, 0.6501], ["O", "4i", 0.3732, 0, 0.3351]], "relaxed_in": "r²SCAN", "starting_structure": "a calculated one from the Open Quantum Materials Database"}, "values": {"refractive_index_at_long_wavelengths": 2.37, "electronic_permittivity": 5.62, "refractive_index_at_589_nm": 2.46, "refractive_index_at_589_nm_by_polarisation": {"along b": 2.03, "at 19° from a": 2.1, "at 39° from c": 3.1}, "birefringence_at_long_wavelengths": 0.476, "birefringence_at_589_nm": 1.073, "abbe_number": null, "onset_of_direct_absorption_at_1_per_μm_eV": 1.4, "onset_above_band_gap_eV": 0.29, "onset_of_direct_absorption_at_10_per_μm_eV": 2.75, "direct_absorption_at_589_nm_per_μm": 3.3, "efficiency_of_an_ideal_solar_cell_0.5_μm_thick_by_direct_absorption_percent": 23.5}, "ground_state": {"method": "r²SCAN", "program": "dft", "energy_above_hull_meV_per_atom": 110, "magnetic_order": "none"}, "notes_on_the_results": {"notes": ["Every transition is moved up by 0.83 eV, which makes the least direct gap 1.36 eV, as in HSE06. The band gap in HSE06 is 1.11 eV, and without phonons nothing is absorbed between the two.", "The transition across r²SCAN's least direct gap, at the zone-boundary point k = (1, 0, −0.5), is weak: its Kane energy 2|p|²/m is 0.01 eV, as a mean over polarisations. The first transition at that point whose mean Kane energy is 1 eV or more lies 1.67 eV higher.", "Some polarisation reaches 1 per μm at 1.36 eV, and at 2.25 eV all of them do, a spread of 0.89 eV. The first polarisation lies along b and the last nearly perpendicular to the ab plane, 90° apart.", "Up to 8 eV, the mean ε₂, smoothed, has 6 peaks, of which the lowest in energy and the most prominent are 1.1 at 1.6 eV, 5.5 at 3.4 eV, 2.7 at 4.9 eV and 4.5 at 6.0 eV.", "Light of 589 nm lies above the direct gap, so the index there is the real part of a complex one, which we haven't tested and which can change fast with the wavelength. The mean index rises by 0.2652 from 656 to 486 nm, for an Abbe number of 5.5, which doesn't count, since the crystal absorbs at or near those wavelengths.", "Sunlight (AM1.5G) offers 44.0 mA/cm² above the band gap of 1.11 eV, of which a film 500 nm thick on a mirror, with no reflection at its front, absorbs 31.5 by direct transitions. With only the radiative loss of a perfect absorber with that gap, a film's efficiency would be 23.5%. That is as uncertain as the absorption near the edge.", "The shift exceeds the gap that it corrects, so the strength of the absorption near the edge is uncertain.", "The remaining notes are on the crystal's structure and ground state.", "Another structure of this formula, one from the Materials Project in space group C2/c, lies 30 meV per atom below the crystal.", "In r²SCAN, a gap as narrow as this crystal's is often half the real one, or less."]}, "run_times": {"this_property": ["HSE06 single point with band energies (12 atoms, 108 k-points, bands at 5 k-points): 25 s on 16 vCPUs (AMD EPYC).", "r²SCAN single point with independent-particle optics, 2 runs (12 atoms, 200 k-points): 27 s (1 k-point for the optics, 36 empty bands) and 6.2 min (57 empty bands) on 4 vCPUs (AMD EPYC).", "Together these used 33 vCPU-minutes."]}}